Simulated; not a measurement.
{"formula": "RbBa2P5O15", "space_group": "Pc", "property": "band gap under pressure", "method": {"name": "r²SCAN, from cells of slightly less and more volume with the shape and atoms relaxed, at 0 K", "program": "dft", "known_error": "In our tests of r²SCAN on nine mostly stiff crystals without moments, the gap's dE/d ln V was on average 1.0 eV from the measured one and its dE/dP 7 meV per GPa, though a soft crystal's error per GPa can be many times that."}, "notes": ["The remaining notes are on the crystal's structure and ground state.", "The gap in r²SCAN is typically 20 to 30% too narrow, by our tests."], "structure": {"cell": {"a": 8.716, "b": 7.334, "c": 13.935, "beta": 128.48}, "sites": [["Rb", "2a", 0, 0.1412, 0.0004], ["Ba", "2a", 0.1829, 0.3402, 0.3788], ["Ba", "2a", 0.5922, 0.3707, 0.2904], ["P", "2a", 0.0921, 0.3933, 0.6082], ["P", "2a", 0.3924, 0.158, 0.985], ["P", "2a", 0.4161, 0.152, 0.7836], ["P", "2a", 0.7601, 0.3456, 0.6195], ["P", "2a", 0.8058, 0.0494, 0.1866], ["O", "2a", 0.1987, 0.455, 0.1986], ["O", "2a", 0.2353, 0.2242, 0.646], ["O", "2a", 0.2953, 0.013, 0.4789], ["O", "2a", 0.3289, 0.2117, 0.8533], ["O", "2a", 0.361, 0.3239, 0.0338], ["O", "2a", 0.4242, 0.049, 0.2773], ["O", "2a", 0.5777, 0.3591, 0.4899], ["O", "2a", 0.5896, 0.2674, 0.8291], ["O", "2a", 0.621, 0.1231, 0.0555], ["O", "2a", 0.7587, 0.1634, 0.6816], ["O", "2a", 0.8112, 0.1244, 0.2882], ["O", "2a", 0.8167, 0.4961, 0.7075], ["O", "2a", 0.9364, 0.2987, 0.616], ["O", "2a", 0.979, 0.0825, 0.1922], ["O", "2a", 0.9947, 0.435, 0.4769]], "relaxed_in": "r²SCAN", "starting_structure": "a measured one from the Crystallography Open Database"}, "values": {"gap_slope_with_pressure_meV_per_GPa": 70.8, "gap_slope_with_log_volume_eV": -2.97, "least_direct_gap_slope_with_log_volume_eV": -3.28, "hydrostatic_bulk_modulus_GPa": 42.0}, "ground_state": {"method": "r²SCAN", "program": "dft", "energy_above_hull_meV_per_atom": 5, "band_gap_eV": 6.0, "magnetic_order": "none"}, "notes_on_the_results": {"notes": ["With 2% less and more volume (steps of 0.02 in ln V), and the shape and atoms relaxed, the pressure changes by +0.89 and −0.79 GPa, which is a bulk modulus of 42.0 GPa. Each 1% of volume changes a by 0.32%, b by 0.33% and c by 0.40%, and the angles too.", "The r²SCAN gap changes by +61 meV when squeezed and by −58 meV when stretched, so dE/d ln V is −2.97 eV and dE/dP is 70.8 meV per GPa.", "The least direct gap changes by +67 meV when squeezed and by −65 meV when stretched, so its dE/d ln V is −3.28 eV and its dE/dP is 78.2 meV per GPa."]}, "run_times": {"this_property": ["r²SCAN relaxation in a fixed cell, 7 runs (46 atoms, 75 k-points): from 55 s (4 steps) to 4.2 min (7 steps) on 16 vCPUs, summing to 16 min.", "r²SCAN single point with band energies, 3 runs (46 atoms, 18 k-points): from 22 s (bands at 23 k-points) to 70 s (bands at 48 k-points) on 16 vCPUs, summing to 2.0 min.", "Together these used 4.9 vCPU-hours."]}}